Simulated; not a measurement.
{"formula": "ScMgNiPd", "space_group": "F-43m", "property": "relaxed structure and formation energy", "method": {"name": "r²SCAN", "program": "dft", "known_error": "On alloys and other crystals with few anions or none in our tests, it missed measured formation enthalpies by 0.05 eV per atom and volumes by 1.5% on average. Its competing phases and elements may have used any of our builds. Put on one zero, their energies agreed within 0.13 meV per atom in nine of ten, but about one magnetic run in fifty ended in another state."}, "notes": ["A learned potential took the relaxation's first steps, and DFT finished it. No distortion of lower symmetry was looked for, except any that an order of spins or orbitals brings, so the crystal may be unstable against one.", "The hull is built from a list of measured and predicted phases of these elements, in the same method. Most of those were relaxed by a learned potential and then loosely by DFT, which in a few left the potential's cell as it was.", "In our tests the cohesive energies of 22 transition metals missed by 0.4 eV per atom on average, and a compound carries its elements' errors in proportion.", "The states at the Fermi level are averaged over about 0.1 eV.", "Our list of phases has no other structure of this formula, so none was compared."], "structure": {"cell": {"a": 6.327}, "sites": [["Sc", "4a", 0, 0, 0], ["Mg", "4b", 0.5, 0.5, 0.5], ["Ni", "4c", 0.25, 0.25, 0.25], ["Pd", "4d", 0.75, 0.75, 0.75]], "relaxed_in": "r²SCAN", "before_relaxation": {"source": "a calculated one from the Alexandria database", "space_group": "F-43m", "cell": {"a": 6.382}, "sites": [["Sc", "4a", 0, 0, 0], ["Mg", "4b", 0.5, 0.5, 0.5], ["Ni", "4c", 0.25, 0.25, 0.25], ["Pd", "4d", 0.75, 0.75, 0.75]]}}, "values": {"formation_energy_eV_per_atom": -0.548, "energy_above_hull_meV_per_atom": 62, "cohesive_energy_eV_per_atom": 4.17, "band_gap_eV": 0.0, "states_at_fermi_level_per_eV_per_atom": 0.65, "unenhanced_sommerfeld_coefficient_mJ_per_K2_per_mol_of_atoms": 1.53, "density_g_per_cm3": 6.15, "volume_Å3_per_atom": 15.83, "magnetic_order": "none", "dimensions_of_bonding": 3, "is_polar": false, "nearest_neighbours_Å": {"Mg–Ni": 2.74, "Sc–Ni": 2.74, "Sc–Pd": 2.74}, "neighbours": {"Sc": "4 Ni at 2.74 Å, 4 Pd at 2.74 Å and 6 Mg at 3.16 Å", "Mg": "4 Ni at 2.74 Å, 4 Pd at 2.74 Å and 6 Sc at 3.16 Å", "Ni": "4 Sc at 2.74 Å, 4 Mg at 2.74 Å and 6 Pd at 3.16 Å", "Pd": "4 Sc at 2.74 Å, 4 Mg at 2.74 Å and 6 Ni at 3.16 Å"}, "lowest_mixture_of_other_formulas": [{"formula": "ScNi2", "space_group": "Fd-3m", "share_of_atoms": 0.375, "formation_energy_eV_per_atom": -0.488, "structure_is_from": "the Materials Project"}, {"formula": "Sc2MgPd3", "space_group": "P4/mmm", "share_of_atoms": 0.3, "formation_energy_eV_per_atom": -0.857, "structure_is_from": "Alexandria"}, {"formula": "Mg5Pd2", "space_group": "P6_3/mmc", "share_of_atoms": 0.175, "formation_energy_eV_per_atom": -0.468, "structure_is_from": "the Materials Project"}, {"formula": "ScMg3Pd2", "space_group": "Fd-3m", "share_of_atoms": 0.15, "formation_energy_eV_per_atom": -0.587, "structure_is_by_analogy": true}], "energy_above_that_mixture_meV_per_atom": 62}, "notes_on_the_results": {"notes": ["The formation energy is relative to hcp Sc (ferromagnetic in r²SCAN, unlike the real metal; the moments lower that metal by about 40 meV per Sc atom), hcp Mg, ferromagnetic fcc Ni and fcc Pd (ferromagnetic in r²SCAN, unlike the real metal; the moments lower that metal by about 10 meV per Pd atom).", "No lower state came from starting with parallel or opposed spins."]}, "run_times": {"relaxation_and_ground_state": ["The learned potential PET-OMat, first guess at the structure, which DFT may not use (4 atoms): 9 s on 4 vCPUs (AMD EPYC).", "r²SCAN single point, 7 runs: from 5 s (4 atoms, 8×8×8 k-mesh, light settings) to 26 s (8 atoms, 256 k-points, spin-polarised, light settings) on 4 vCPUs (Intel Xeon), summing to 87 s.", "r²SCAN relaxation, 2 runs (4 atoms, 4 steps): 9 s (9×9×9 k-mesh) and 26 s (15×15×15 k-mesh) on 4 vCPUs (Intel Xeon).", "r²SCAN single point with band energies (4 atoms, 9×9×9 k-mesh, bands at 132 k-points): 11 s on 4 vCPUs (Intel Xeon).", "Together these used 9.5 vCPU-minutes."]}}